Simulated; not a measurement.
{"property": "migration barrier of a dopant or an impurity", "host": "YOF", "host_structure": "rhombohedral", "guest": "Mg", "defect": "interstitial Mg", "charge": 2, "unpaired_electrons": 0, "choice_of_charge": "Only this charge was tried. It needn't be the stable one at a given Fermi level.", "definition": "The highest point of the lowest path that was found on which the guest can travel without end in at least one direction, counted from the defect's lowest form (a form is a relaxed local minimum), at a fixed charge and spin. As for diffusion in equilibrium, the path needn't pass through that form, though a guest that starts there has to get out of it first. The guest may take a host atom's site while that atom stays beside it (within 3.3 Å for the lowest form, unless the path has a lower one, and about 4.7 Å on the way, or 0.3 Å more in the larger cell). It leaves out the energy to form the defect, and any trapping at others.", "method": "Plane-wave PAW DFT in our DFT code, on the host's r²SCAN lattice, with the supercell fixed and all atoms free. Forms were relaxed from many starts and joined by climbing-image elastic bands, in r²SCAN at 420 eV, in 96 sites with one mean-value k-point. The search then went on from its low forms and hops in 288 sites with the Γ point. In all it took 88 relaxations and 59 bands in r²SCAN. r²SCAN's barrier is from single points on the deciding structures, at 520 eV with one mean-value k-point. HSE06's adds to each of those the change from r²SCAN to HSE06 in the 96-site cell, where both relaxed the forms and the bands. HSE06 had no search of its own. The barrier has no spin polarisation. Single points at 420 eV, with the searches' k-points, then tested the lowest form and the highest saddle against r²SCAN's triplet and, if that lay under 2.5 eV above, against a start with opposite spins. Warnings about magnetism can come from those. A charged cell has a uniform background, and no correction, which would nearly cancel in a barrier. There is no zero-point, thermal, spin–orbit or added dispersion term.", "known_errors": "Against measured barriers of interstitials, r²SCAN missed 13 in covalent semiconductors, mostly silicon, by 0.11 eV on average (at worst 0.75 too low); 5 of H, Li and He in TiO₂, SnO₂ and In₂O₃ by 0.42 eV on average (at worst 1.15 too low); and 10 loosely measured ones, most in nitrides, by 0.43 eV on average (at worst 1.15 too low). HSE06 did about as well. None was of a halogen or in HfO₂, ZrO₂ or Al₂O₃, and a measured barrier can include trapping or be along a harder direction. The search can miss a lower form or path. A second one, with other random starts and twice the effort, moved 3 of 97 barriers by over 0.1 eV. VASP, on the same structures, came within 0.02 eV of 18 r²SCAN barriers of closed-shell defects in hosts with a gap, on average, and 0.11 at worst.", "doubts": ["Some of these results are doubtful; see the notes after them."], "migration_barrier_eV": {"r2SCAN": 3.23, "HSE06": 3.15}, "r2SCAN_barrier_is_for_travel": "in all three dimensions", "directions": {"about": "These are r²SCAN's as relaxed, and those by extent count from form A. Directions and planes are in the conventional cell, and stand for their equivalents, which together may span more dimensions than one path does. All but the lowest had a lighter search, and so are upper bounds.", "r2SCAN_barriers_by_extent_of_travel_eV": {"in all three dimensions": 3.23}}, "path": {"about": "Structures and energies here are r²SCAN's as relaxed, before the final single points, and energies count from form A. A letter stands for all of a form's copies by symmetry, and a hop may be taken either way. Up to five of the lowest forms are listed, with those on the path. Other atoms than those named may lie well off their sites.", "forms": {"A": {"r2SCAN_energy_eV": 0.0, "is": "Mg between the sites. Nearest to the guest are 2 O at 2.08 Å and 6 F at 2.18 to 2.20 Å."}, "B": {"r2SCAN_energy_eV": 1.04, "is": "Mg between the sites. Nearest to the guest are 6 O at 2.19 to 2.20 Å and 2 F at 2.53 Å."}, "C": {"r2SCAN_energy_eV": 2.57, "is": "Mg 0.6 Å from a site of Y, with a displaced Y atom 3.1 Å from it. Nearest to the guest are 3 O at 1.97 to 1.99 Å and 1 O at 2.20 Å."}, "D": {"r2SCAN_energy_eV": 2.81, "is": "Mg 0.4 Å from a site of F, with a displaced F atom 4.0 Å from it. Nearest to the guest are 3 F at 1.88 to 2.07 Å and 3 O at 2.07 to 2.13 Å."}, "E": {"r2SCAN_energy_eV": 3.12, "is": "Mg 0.6 Å from a site of F, with a displaced F atom 1.8 Å from it. Nearest to the guest are 2 F at 1.77 to 1.89 Å and 2 O at 1.92 Å."}, "F": {"r2SCAN_energy_eV": 3.47, "is": "Mg 0.8 Å from a site of O, with a displaced O atom 1.8 Å from it. Nearest to the guest are 4 O at 1.77 to 1.95 Å."}}, "hops": [{"hop": 1, "between": ["A", "D"], "largest_moves": "Mg by 2.3 Å, F by 1.6 Å and F by 1.5 Å", "r2SCAN_energies_along_it_eV": [0.0, 0.14, 0.66, 1.68, 2.79, 3.23, 3.23, 3.17, 3.04, 2.89, 2.81], "is_the_highest": true}, {"hop": 2, "between": ["D", "B"], "largest_moves": "Mg by 2.1 Å, F by 1.5 Å and F by 1.4 Å", "r2SCAN_energies_along_it_eV": [2.81, 2.99, 2.84, 2.49, 2.04, 1.58, 1.2, 1.04]}], "a_sequence_of_hops_that_repeats": [1, 2, 2, 1], "at_the_highest_saddle": "Nearest to the guest are 3 F at 1.80 to 2.02 Å and 1 O at 1.92 Å."}, "r2SCAN_as_relaxed_by_sites_in_the_supercell_eV": {"96": 3.26, "288": 3.23}, "structures": {"about": "The cells are the host's r²SCAN ones. The atoms are those within 4.5 Å of the guest, in Å from it, as r²SCAN relaxed them. The saddle needn't lie beside the lowest form.", "space_group": "R-3m (166)", "conventional_cell_ang": [[3.796, 0.0, 0.0], [-1.898, 3.288, 0.0], [0.0, 0.0, 18.905]], "supercell_ang": [[15.185, 0.0, 0.0], [7.593, 13.151, 0.0], [0.0, 0.0, 18.905]], "lowest_form": ["Mg 0.00 0.00 0.00", "O 0.00 0.00 -2.08", "O 0.00 0.00 2.08", "F -1.81 -1.05 0.62", "F 1.81 -1.05 0.62", "F 0.00 2.09 0.62", "F 1.82 1.05 -0.62", "F 0.00 -2.11 -0.62", "F -1.83 1.05 -0.62", "Y 2.01 1.16 1.83", "Y 2.01 -1.17 -1.83", "Y 0.00 2.33 -1.83", "Y 0.00 -2.33 1.83", "Y -2.02 1.16 1.83", "Y -2.02 -1.16 -1.83", "F 3.78 -2.18 -0.68", "F 0.00 4.37 -0.68", "F 3.78 2.18 0.68", "F -3.79 -2.18 -0.68", "F 0.00 -4.37 0.68", "F -3.79 2.19 0.68", "O 3.81 -0.01 2.31", "O 1.89 3.31 2.31", "O 1.91 3.29 -2.31", "O 3.81 0.01 -2.31", "O 1.91 -3.30 2.31", "O -1.90 3.31 2.31", "O -1.92 -3.29 2.31", "O -3.81 -0.01 2.31", "O 1.89 -3.31 -2.31", "O -1.90 -3.31 -2.31", "O -1.92 3.30 -2.31", "O -3.81 0.01 -2.31"], "highest_saddle": ["Mg 0.00 0.00 0.00", "F 1.74 0.23 -0.42", "F -0.95 -1.08 -1.18", "O -1.03 0.78 1.42", "F 0.14 1.68 -1.11", "O 0.56 -1.83 1.25", "Y -1.61 -1.51 1.26", "Y 0.79 2.30 1.19", "Y 0.78 -0.21 -2.73", "F -3.13 -0.30 0.04", "Y 2.70 -1.21 1.06", "O 2.60 1.04 1.74", "F -1.22 3.21 0.17", "O -1.19 0.84 -3.12", "F 2.70 -1.44 -1.62", "F -1.33 -3.43 0.03", "F -3.02 1.94 -1.35", "Y -3.12 2.05 1.02", "O -1.35 -1.32 3.39", "O 0.65 -2.37 -3.08", "F 2.47 3.13 -0.08", "Y -3.13 -0.16 -2.50", "O 0.63 2.10 3.36", "O 2.59 0.97 -3.07", "Y -1.24 3.07 -2.47", "Y -1.21 0.93 3.91", "F 2.54 -3.40 0.08", "O 2.57 -1.28 3.29", "Y -1.20 -3.50 -2.49", "F 4.47 -0.15 -0.01"]}, "notes_on_the_results": {"doubts": ["The lowest form's or the saddle's largest moves, in the smaller cell and then in HSE06, add up to over 0.8 Å, so HSE06's value is less sure."]}, "warnings_in_any_run_including_those_set_aside": {"cutoff_below_recommended": "The cutoff of 420 eV is below the recommended 500 eV.", "neb_end_point": "The last end point is at least 1.595 eV higher than another geometry on the same side of the energy maximum, so the barrier from this end point is underestimated.", "lost_moment": "An atom or the cell lost its initial magnetic moment."}, "run_times": ["a first look at one charge, with several r²SCAN relaxations side by side, in our DFT code (97 atoms): 179 s on 16 vCPUs (AMD EPYC).", "a stretch of the search, which is many r²SCAN relaxations and elastic bands, in our DFT code, 2 runs (97 to 289 atoms): 4,675 to 5,063 s each on 16 vCPUs (AMD EPYC).", "r²SCAN single point, in our DFT code, 2 runs (97 atoms): 18 to 25 s each on 16 vCPUs (AMD EPYC).", "r²SCAN single point, at the higher cutoff and on the finer mesh, in our DFT code, 2 runs (289 atoms): 129 to 142 s each on 16 vCPUs (AMD EPYC).", "relaxations in r²SCAN and then in HSE06, in our DFT code (97 atoms): 71 s on 16 vCPUs (AMD EPYC).", "elastic bands in r²SCAN and then in HSE06, with their ends' relaxations, in our DFT code (97 atoms): 557 s on 16 vCPUs (AMD EPYC).", "HSE06 single point, in our DFT code (97 atoms): 73 s on 16 vCPUs (AMD EPYC).", "r²SCAN single points that test a closed shell against spin-polarised states, in our DFT code, 3 runs (97 to 289 atoms): 59 to 339 s each on 16 vCPUs (AMD EPYC)."]}